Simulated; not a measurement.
{"formula": "AlO(OH)", "space_group": "Cmc2_1", "property": "electric field gradients and quadrupole couplings", "method": {"name": "r²SCAN+rVV10", "program": "dft", "known_error": "In our tests on 74 crystals, 83 quadrupole couplings of various elements lay typically 10% from the measured ones, and within 25% four times in five, though small ones can be far off."}, "notes": ["The gradients are for atoms at rest. Vzz is the tensor's principal value of largest size. A coupling is the size of eQVzz/h, for the isotope's tabulated quadrupole moment Q (Stone, IAEA, INDC(NDS)-0833, 2021). A site's number counts its element's sites in the structure's order.", "Our tests had no ²H. Where water or a CH₃, NH₃ or NH₄ group turns, a measured coupling is an average, and can be far smaller.", "The remaining notes are on the crystal's structure and ground state.", "A real form can lie above another if it is made at high pressure or temperature. DFT can also misrank two forms, as r²SCAN puts rutile above anatase, and hcp Co above bcc.", "The gap in r²SCAN+rVV10 is typically 20 to 30% too narrow, by our tests."], "values": {"sites": {"Al": {"Vzz_1e21_V_per_m2": 0.59, "asymmetry": 0.58, "Vzz_axis": "at 75° to its shortest bond (to O)", "isotope": "27Al", "quadrupole_coupling_size_MHz": 2.1, "highest_NQR_line_MHz": 0.596}, "O1": {"Vzz_1e21_V_per_m2": 2.11, "asymmetry": 0.11, "isotope": "17O", "quadrupole_coupling_size_MHz": 1.31, "highest_NQR_line_MHz": 0.391}, "O2": {"Vzz_1e21_V_per_m2": 8.77, "asymmetry": 0.44, "isotope": "17O", "quadrupole_coupling_size_MHz": 5.43, "highest_NQR_line_MHz": 1.57}, "H": {"Vzz_1e21_V_per_m2": 2.96, "asymmetry": 0.02, "isotope": "2H", "quadrupole_coupling_size_MHz": 0.204, "highest_NQR_line_MHz": 0.154}}}, "structure": {"cell": {"a": 2.86, "b": 11.986, "c": 3.696}, "sites": [["Al", "4a", 0, 0.1811, 0], ["O", "4a", 0, 0.2089, 0.5005], ["O", "4a", 0, 0.4214, 0.496], ["H", "4a", 0, 0.479, 0.6886]], "relaxed_in": "r²SCAN+rVV10", "starting_structure": "a measured one from the Crystallography Open Database"}, "ground_state": {"method": "r²SCAN+rVV10", "program": "dft", "energy_above_hull_meV_per_atom": 14, "magnetic_order": "none"}, "notes_on_the_results": {"notes": ["By Löwdin's projections, Al's p orbital along the axis of Vzz holds 0.40 electrons, and the two across it 0.41 each on average. These counts move charge from anions to cations, so they compare only between sites with like neighbours, and to about 0.03 electron. In our tests an imbalance of under 0.2 electron followed the gradient poorly.", "The remaining notes are on the crystal's structure and ground state.", "The crystal lies 14 meV per atom above another structure of this formula, a measured one (COD 9005758) in space group Pnma."]}, "run_times": {"this_property": ["r²SCAN+rVV10 single point with electric field gradients (8 atoms, 640 k-points): 9 s on 4 vCPUs (AMD EPYC).", "r²SCAN+rVV10 single point (8 atoms, 640 k-points): 12 s on 4 vCPUs (AMD EPYC).", "Together these used 84 vCPU-seconds."]}}